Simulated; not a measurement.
{"formula": "MnO(SO4)", "space_group": "P-1", "property": "orbital make-up of the electronic states", "method": {"name": "r²SCAN+U (U = 1.7 eV on Mn), with Löwdin's projections of the states", "program": "our DFT code", "known_error": "In our tests on eleven compounds of Cr to Ni, VASP's U, which acts on other orbitals than our DFT code's, gave the d states 1 to 9 points more of the valence edge, in one made the lowest empty state another band's, and moved the d states' centre up by up to 0.4 eV and the anion's p down by up to 0.6 in the five where those were compared, while another choice of orbitals often changes a share by 10 to 60% of itself."}, "notes": ["Our DFT code projects the states on free atoms' orbitals, made orthogonal by Löwdin's method, and our own script averages over energy, so counts and shares are approximate.", "A shell's centre is the mean energy of the middle 80% of its filled states, over all its element's atoms, and its marks are the means around their 10% and 90% points. Its count includes its share of the bonds, so a formally empty shell has one too.", "What a shell has below the lowest energy that is counted, as in the 2s bands of N, O and F, is left out, so its count can be short.", "Energies are from the valence-band top, and states are counted down to −12 eV. A shell may have gaps between its marks, so its centre is a mean and needn't be a level. Weight in a distant band can pull a mark far out, and the centre too.", "The U lowers the filled states of the shell that it acts on and raises the empty ones, so these figures depend on its size.", "The shares of the highest filled and the lowest empty state are means over any states that are degenerate with them. Those within 0.3 eV can differ, since a flatter band nearby can outweigh that state.", "The rest of the states lies in shells that aren't named, such as most elements' outer s, or in no orbital, as between the atoms. Most metals' empty p shells aren't projected on, so their neighbours' counts and shares take in part of that weight.", "The remaining notes are on the crystal's structure and ground state.", "In our tests on oxides, the gap in r²SCAN with a U missed measured ones by 0.5 eV on average, and was about as often too wide as too narrow.", "r²SCAN+U can choose the wrong magnetic order, or give one to a crystal that really has none."], "caution": "The crystal's structure or ground state is in some doubt; see the notes after the results.", "values": {"filled_shells": {"Mn 3d": {"electrons_per_atom": 4.8, "centre_eV": -3.99, "lower_mark_eV": -6.5, "upper_mark_eV": -1.2}, "S 3p": {"electrons_per_atom": 1.2, "centre_eV": -6.91, "lower_mark_eV": -8.0, "upper_mark_eV": -3.5}, "O 2p": {"electrons_per_atom": 4.8, "centre_eV": -3.44, "lower_mark_eV": -7.6, "upper_mark_eV": -0.9}}, "shares_within_0.3_eV_of_the_valence_band_top_percent": {"O 2p": 78, "Mn 3d": 19, "the rest": 3}, "shares_within_0.3_eV_of_the_conduction_band_bottom_percent": {"O 2p": 78, "Mn 3d": 20, "the rest": 2}, "shares_of_the_highest_filled_state_percent": {"O 2p": 88, "Mn 3d": 10, "the rest": 2}, "shares_of_the_lowest_empty_state_percent": {"O 2p": 76, "Mn 3d": 21, "the rest": 3}}, "structure": {"cell": {"a": 5.01, "b": 5.39, "c": 6.753, "alpha": 106.34, "beta": 105, "gamma": 99.9}, "sites": [["Mn", "1a", 0, 0, 0], ["Mn", "1b", 0, 0, 0.5], ["S", "2i", 0.339, 0.6778, 0.2546], ["O", "2i", 0.0933, 0.9345, 0.7567], ["O", "2i", 0.1199, 0.6891, 0.3699], ["O", "2i", 0.2916, 0.4016, 0.1214], ["O", "2i", 0.3251, 0.8582, 0.127], ["O", "2i", 0.3739, 0.2321, 0.5716]], "relaxed_in": "r²SCAN+U (U = 1.7 eV on Mn)", "starting_structure": "a calculated one from the Materials Project"}, "ground_state": {"method": "r²SCAN+U", "program": "our DFT code", "energy_above_hull_meV_per_atom": 94, "magnetic_order": "antiferromagnetic"}, "notes_on_the_results": {"notes": ["The remaining notes are on the crystal's structure and ground state.", "The electrons with a U may settle in several states, and this is the lowest that a search found in this cell."]}, "run_times": {"this_property": ["Our DFT code, r²SCAN+U single point with density of states (28 atoms, 90 k-points, 648-point k-mesh for the density of states, spin-polarised): 84 s on 16 vCPUs (AMD EPYC)."]}}